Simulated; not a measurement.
{"material": "amorphous Nb₀.₇Al₀.₃O₂.₂ on monolayer WSe₂", "family": "amorphous insulators on monolayer channels", "design": {"channel": "WSe2", "host": "Nb", "guest": "Al", "share": 0.3, "nitrogen": 0}, "what": "one periodic stack of amorphous Nb₀.₇Al₀.₃O₂.₂ and monolayer WSe₂, with two interfaces", "formula": "Al12Nb28W12H8O92Se24", "method": "A stack is periodic, with one perfect trigonal prismatic sheet of 12 formula units between the two faces of a film of the insulator. The film was melted and quenched alone by the learned potential PET-MAD, with every mass set to 25 u, and four hydrogens on each face, which extra anions balance (two H₂O in an oxide). Restraints kept it within 21 Å, the anions apart, and each hydrogen on an anion near its face. That potential, with D3's dispersion, laid the sheet on the film and set the stack's height. Then r²SCAN+rVV10 relaxed its atoms for up to about eight steps at Γ, and r²SCAN at one other k-point lined up the sheet and the film's middle by the potentials at their atoms. The insulator's edges are medians over 6 cells of the glass alone, which PET-MAD quenched and r²SCAN relaxed. They are from PBE0 with 1/ε∞ of exact exchange, in one snapshot of PET-MAD's zero-point and 300 K vibrations. The sheet is cut from the 2H crystal, as r²SCAN+rVV10 relaxes that. Its edges are the free sheet's in HSE06, each moved as spin–orbit coupling moves r²SCAN's. The code is our DFT code, but for the crystal, the spin–orbit shifts and the glass's ε∞, which are VASP's.", "check_against_measurements": {"summary": "This method failed its check, against 20 barriers for holes by photoemission on MoS₂ and WS₂ of one or more layers. A change of insulator was 1.31 eV off (root mean square), where 0.5 was allowed and predicting no change gives 1.28. The values were 1.0 eV off, and the worst, one each of TiO₂ and ZnO, 2.5 eV. Three changes of channel on silica were 0.95 eV off, against 0.57. Six conduction edges by internal photoemission were from 0.4 eV too low to 1.4 eV too high. These figures are from before hydrogen was tethered to the anions in the melt. The channel's gap, which the barrier for electrons subtracts, is unchecked, as are the density, the permittivity and the bonds.", "properties": {}}, "caveats": ["The barriers rest on the dipoles of the film's faces, which the potential and the assumed amount of hydrogen set, and the standard errors leave that out. The potential feels no long-range field, and nothing keeps a film unpolarised. So a stack's barriers are for the film's middle, between faces whose own can differ by 2 eV. An insulator that is grown on a sheet may meet it quite differently, and its screening of the sheet's gap isn't included.", "A stack has a gap if r²SCAN gives it over 0.3 eV at its one k-point. The others are averaged in, and the mean is unsound if they are the majority.", "By our own rule, a cell is partly crystallised if its cations' strongest Bragg peak is over half a perfect crystal's. Glassy ones have 0.15 to 0.4 of it, and some lie between.", "The hybrid's gaps of these glasses can miss those of real films by about 2 eV either way. Silica's is 9.9 eV against a measured 8.9 (Afanas'ev and Stesmans, 2000).", "The quick quench leaves defects in some films, such as molecules of water, or silicon with under four anions."], "this_stack": {"electron_barrier_ev": 0.259, "hole_barrier_ev": 3.776, "r2scan_gap_at_one_k_point_ev": 1.088}, "mean_of_all_stacks": {"electron_barrier_ev": -0.098, "hole_barrier_ev": 4.133, "percent_with_a_gap": 100.0}, "partly_crystallised": false, "strongest_bragg_peak_of_the_cations": 0.173, "closest_pair_across_without_hydrogen": {"atoms": "Se–O", "angstrom": 2.92}, "hydrogens_on_no_anion": 0, "oxygens_with_two_or_more_hydrogens": 2, "quench_ps": 14.4, "structure_from_learned_potential": {"lattice_angstrom": [[11.424, 0.0, 0.0], [-5.712, 9.894, 0.0], [0.0, 0.0, 25.416]], "sites_fractional": [["W", 0.1631, 0.6657, 0.0557], ["Se", 0.8295, 0.3321, 0.9898], ["Se", 0.8283, 0.3329, 0.1209], ["W", 0.3311, 0.9991, 0.0561], ["Se", 0.9971, 0.6667, 0.9902], ["Se", 0.9955, 0.6651, 0.1208], ["W", 0.1624, 0.1674, 0.0561], ["Se", 0.8303, 0.8334, 0.9903], ["Se", 0.8288, 0.832, 0.1207], ["W", 0.3284, 0.4993, 0.0552], ["Se", 0.9951, 0.1661, 0.9909], ["Se", 0.9954, 0.1662, 0.1215], ["W", 0.4963, 0.8326, 0.0555], ["Se", 0.1619, 0.4989, 0.99], ["Se", 0.1626, 0.499, 0.1212], ["W", 0.4956, 0.3323, 0.0547], ["Se", 0.1648, 0.0006, 0.9921], ["Se", 0.1633, 0.9999, 0.1213], ["W", 0.6624, 0.6659, 0.055], ["Se", 0.3283, 0.3323, 0.9898], ["Se", 0.3302, 0.3338, 0.1206], ["W", 0.8286, 0.9995, 0.0559], ["Se", 0.4958, 0.666, 0.9897], ["Se", 0.4959, 0.6652, 0.1206], ["W", 0.6628, 0.165, 0.0552], ["Se", 0.3296, 0.8328, 0.9901], ["Se", 0.3301, 0.832, 0.1211], ["W", 0.8294, 0.4991, 0.0549], ["Se", 0.4961, 0.1651, 0.9899], ["Se", 0.4971, 0.1672, 0.1207], ["W", 0.9961, 0.8323, 0.056], ["Se", 0.663, 0.4992, 0.9894], ["Se", 0.6614, 0.4981, 0.1192], ["W", 0.9954, 0.3327, 0.0558], ["Se", 0.663, 0.9987, 0.9896], ["Se", 0.6623, 0.999, 0.1213], ["O", 0.5155, 0.3354, 0.3289], ["Al", 0.6694, 0.6721, 0.7487], ["Nb", 0.1213, 0.1926, 0.3221], ["O", 0.2522, 0.2599, 0.8041], ["Nb", 0.2001, 0.9128, 0.3108], ["Nb", 0.0686, 0.656, 0.4064], ["Nb", 0.878, 0.1886, 0.5197], ["Nb", 0.0993, 0.3789, 0.7021], ["Al", 0.798, 0.9758, 0.3079], ["Nb", 0.0786, 0.7335, 0.5306], ["O", 0.049, 0.5831, 0.5682], ["O", 0.1298, 0.5293, 0.4247], ["O", 0.5459, 0.5059, 0.4857], ["O", 0.1854, 0.0259, 0.482], ["O", 0.7244, 0.3958, 0.5986], ["O", 0.4958, 0.3371, 0.2178], ["O", 0.6923, 0.3477, 0.705], ["O", 0.9275, 0.5927, 0.661], ["Nb", 0.3624, 0.3276, 0.6369], ["O", 0.9665, 0.9821, 0.8072], ["O", 0.2285, 0.7174, 0.766], ["O", 0.0147, 0.7928, 0.7622], ["O", 0.3633, 0.0018, 0.7182], ["O", 0.1824, 0.961, 0.3817], ["Al", 0.9714, 0.7505, 0.695], ["O", 0.651, 0.9591, 0.3367], ["O", 0.5112, 0.5318, 0.7637], ["O", 0.2428, 0.5785, 0.2611], ["O", 0.8591, 0.3102, 0.4766], ["O", 0.3877, 0.7792, 0.8452], ["O", 0.1612, 0.0677, 0.2955], ["O", 0.3944, 0.6889, 0.3548], ["O", 0.9141, 0.6345, 0.8562], ["O", 0.7721, 0.3394, 0.8423], ["Al", 0.7303, 0.8774, 0.4791], ["Al", 0.4531, 0.3856, 0.2749], ["Nb", 0.4939, 0.6168, 0.5302], ["O", 0.2488, 0.8404, 0.5597], ["O", 0.1131, 0.1349, 0.8868], ["O", 0.9527, 0.5929, 0.4751], ["O", 0.9467, 0.1356, 0.298], ["O", 0.073, 0.5202, 0.8443], ["O", 0.8896, 0.907, 0.4604], ["O", 0.6568, 0.229, 0.3517], ["Nb", 0.2086, 0.4215, 0.4412], ["O", 0.5271, 0.2577, 0.5276], ["O", 0.214, 0.3898, 0.3651], ["O", 0.7309, 0.6468, 0.6109], ["O", 0.3209, 0.2151, 0.6958], ["O", 0.2317, 0.3734, 0.6586], ["O", 0.187, 0.6015, 0.6714], ["O", 0.7671, 0.0755, 0.712], ["O", 0.0815, 0.1244, 0.3909], ["Nb", 0.9258, 0.7878, 0.8219], ["O", 0.2486, 0.8098, 0.2491], ["Nb", 0.8243, 0.7342, 0.2787], ["O", 0.1702, 0.7451, 0.3461], ["O", 0.6148, 0.1301, 0.662], ["Nb", 0.6356, 0.9231, 0.6796], ["O", 0.9411, 0.8636, 0.6556], ["Nb", 0.4709, 0.177, 0.7064], ["O", 0.6731, 0.9668, 0.8306], ["O", 0.3536, 0.5575, 0.4722], ["O", 0.4865, 0.2794, 0.7732], ["Al", 0.7529, 0.2262, 0.7191], ["O", 0.7493, 0.0365, 0.4876], ["O", 0.7658, 0.8554, 0.2584], ["O", 0.9144, 0.3454, 0.7495], ["Al", 0.2919, 0.9828, 0.4374], ["O", 0.896, 0.4845, 0.3816], ["O", 0.2097, 0.4812, 0.7608], ["O", 0.7948, 0.6262, 0.2193], ["O", 0.7397, 0.596, 0.3271], ["O", 0.4632, 0.2072, 0.6281], ["Nb", 0.0571, 0.164, 0.8044], ["O", 0.9709, 0.2429, 0.8377], ["Al", 0.4846, 0.1752, 0.355], ["O", 0.0361, 0.889, 0.8851], ["Nb", 0.4196, 0.4133, 0.8163], ["O", 0.5212, 0.029, 0.5572], ["Nb", 0.8332, 0.8221, 0.5976], ["O", 0.4167, 0.1602, 0.4198], ["Nb", 0.287, 0.7916, 0.698], ["O", 0.7846, 0.4173, 0.2691], ["O", 0.2605, 0.216, 0.574], ["O", 0.1498, 0.8133, 0.6751], ["O", 0.7447, 0.7246, 0.8111], ["O", 0.2751, 0.3351, 0.2805], ["O", 0.3833, 0.0407, 0.3114], ["O", 0.2992, 0.2998, 0.4651], ["O", 0.5238, 0.3706, 0.864], ["O", 0.4372, 0.8494, 0.6437], ["O", 0.4886, 0.5572, 0.2808], ["O", 0.4263, 0.495, 0.5823], ["O", 0.959, 0.745, 0.3971], ["O", 0.4963, 0.0831, 0.8583], ["Al", 0.4084, 0.8605, 0.5746], ["O", 0.5965, 0.8063, 0.4343], ["O", 0.4385, 0.7416, 0.5451], ["Nb", 0.9852, 0.9187, 0.402], ["O", 0.686, 0.7633, 0.5307], ["Nb", 0.723, 0.4912, 0.6588], ["Nb", 0.2495, 0.6061, 0.8177], ["Nb", 0.6086, 0.1941, 0.5907], ["O", 0.7816, 0.6396, 0.7138], ["O", 0.488, 0.8771, 0.7406], ["O", 0.981, 0.0874, 0.5422], ["Al", 0.9292, 0.3655, 0.8184], ["O", 0.0129, 0.8134, 0.2828], ["Nb", 0.161, 0.1608, 0.5138], ["Al", 0.8339, 0.4335, 0.4496], ["Nb", 0.7333, 0.4129, 0.3341], ["Al", 0.0352, 0.5409, 0.6341], ["O", 0.7298, 0.9122, 0.6187], ["O", 0.049, 0.2083, 0.7327], ["Nb", 0.5138, 0.857, 0.3849], ["Nb", 0.5015, 0.3296, 0.4694], ["O", 0.9798, 0.3702, 0.6498], ["O", 0.1807, 0.7982, 0.4579], ["O", 0.3486, 0.5152, 0.8482], ["O", 0.421, 0.9366, 0.413], ["Nb", 0.5222, 0.9485, 0.8112], ["O", 0.6478, 0.7876, 0.712], ["Nb", 0.3273, 0.5347, 0.3075], ["O", 0.0843, 0.2956, 0.4909], ["O", 0.6685, 0.3925, 0.4342], ["O", 0.9708, 0.8038, 0.5521], ["O", 0.6104, 0.1494, 0.768], ["O", 0.5365, 0.4484, 0.6639], ["O", 0.7893, 0.2038, 0.5765], ["O", 0.861, 0.8922, 0.3497], ["Nb", 0.5872, 0.2544, 0.83], ["H", 0.5692, 0.3194, 0.221], ["H", 0.7929, 0.5404, 0.2282], ["H", 0.2385, 0.7174, 0.2539], ["H", 0.3033, 0.8501, 0.218], ["H", 0.2057, 0.1912, 0.8974], ["H", 0.0471, 0.8319, 0.9101], ["H", 0.0894, 0.0366, 0.8906], ["H", 0.9772, 0.6007, 0.8574]]}, "structure_after_r2scan": {"lattice_angstrom": [[11.424, 0.0, 0.0], [-5.712, 9.894, 0.0], [0.0, 0.0, 25.416]], "sites_fractional": [["W", 0.1752, 0.6891, 0.054], ["Se", 0.8422, 0.3559, 0.9874], ["Se", 0.8407, 0.3558, 0.1191], ["W", 0.3428, 0.0227, 0.0542], ["Se", 0.0091, 0.6894, 0.9885], ["Se", 0.0071, 0.6877, 0.1195], ["W", 0.1741, 0.1901, 0.0542], ["Se", 0.8422, 0.8563, 0.9879], ["Se", 0.8404, 0.8549, 0.1195], ["W", 0.3416, 0.5229, 0.053], ["Se", 0.0072, 0.1897, 0.9884], ["Se", 0.0075, 0.1894, 0.12], ["W", 0.5089, 0.8556, 0.0534], ["Se", 0.1745, 0.5228, 0.9877], ["Se", 0.1757, 0.5223, 0.1195], ["W", 0.507, 0.3551, 0.0525], ["Se", 0.1766, 0.0235, 0.99], ["Se", 0.1752, 0.0231, 0.12], ["W", 0.6747, 0.6887, 0.053], ["Se", 0.3394, 0.355, 0.9872], ["Se", 0.3422, 0.3571, 0.1189], ["W", 0.8414, 0.0224, 0.0538], ["Se", 0.5085, 0.6896, 0.9871], ["Se", 0.5084, 0.6884, 0.1191], ["W", 0.6753, 0.1889, 0.053], ["Se", 0.3418, 0.856, 0.9881], ["Se", 0.3426, 0.8557, 0.1195], ["W", 0.8405, 0.5219, 0.0531], ["Se", 0.5079, 0.1882, 0.9874], ["Se", 0.5098, 0.1905, 0.1186], ["W", 0.0078, 0.8555, 0.0544], ["Se", 0.6747, 0.5223, 0.9867], ["Se", 0.6719, 0.5201, 0.1177], ["W", 0.0081, 0.3562, 0.0538], ["Se", 0.6753, 0.022, 0.9874], ["Se", 0.6749, 0.0227, 0.1193], ["O", 0.5125, 0.3305, 0.3299], ["Al", 0.6658, 0.6684, 0.7486], ["Nb", 0.1176, 0.186, 0.3227], ["O", 0.253, 0.2581, 0.8023], ["Nb", 0.1958, 0.9055, 0.3109], ["Nb", 0.0665, 0.6477, 0.4075], ["Nb", 0.8739, 0.1808, 0.5219], ["Nb", 0.0956, 0.3735, 0.7041], ["Al", 0.7917, 0.9679, 0.3086], ["Nb", 0.0761, 0.7276, 0.5314], ["O", 0.0461, 0.576, 0.5684], ["O", 0.1266, 0.5219, 0.4276], ["O", 0.5431, 0.4995, 0.4842], ["O", 0.1878, 0.0206, 0.4841], ["O", 0.7198, 0.3894, 0.5974], ["O", 0.4962, 0.3367, 0.2182], ["O", 0.6953, 0.3432, 0.7034], ["O", 0.925, 0.5877, 0.661], ["Nb", 0.3572, 0.3215, 0.6385], ["O", 0.9646, 0.9752, 0.8059], ["O", 0.2277, 0.7135, 0.7661], ["O", 0.0079, 0.7782, 0.7634], ["O", 0.3597, 0.9987, 0.7204], ["O", 0.1781, 0.952, 0.3825], ["Al", 0.9671, 0.7438, 0.6957], ["O", 0.6445, 0.9509, 0.3382], ["O", 0.5063, 0.5298, 0.7628], ["O", 0.2381, 0.5729, 0.2631], ["O", 0.8563, 0.3038, 0.479], ["O", 0.3822, 0.7736, 0.8457], ["O", 0.1602, 0.0623, 0.2967], ["O", 0.3896, 0.6802, 0.3576], ["O", 0.901, 0.6255, 0.8588], ["O", 0.7684, 0.3309, 0.8417], ["Al", 0.7308, 0.8729, 0.4794], ["Al", 0.4518, 0.3818, 0.2754], ["Nb", 0.4949, 0.6114, 0.5299], ["O", 0.2472, 0.8324, 0.5602], ["O", 0.1152, 0.1273, 0.8843], ["O", 0.9492, 0.5871, 0.4765], ["O", 0.9421, 0.1271, 0.2997], ["O", 0.0691, 0.5145, 0.8455], ["O", 0.8921, 0.9083, 0.4605], ["O", 0.6533, 0.2239, 0.352], ["Nb", 0.2058, 0.413, 0.4425], ["O", 0.5208, 0.2502, 0.5275], ["O", 0.2104, 0.3833, 0.367], ["O", 0.7293, 0.6421, 0.6105], ["O", 0.3153, 0.2084, 0.6957], ["O", 0.2307, 0.3724, 0.6593], ["O", 0.1846, 0.5977, 0.6714], ["O", 0.7658, 0.0732, 0.7105], ["O", 0.0824, 0.1161, 0.3911], ["Nb", 0.9219, 0.7807, 0.8228], ["O", 0.2385, 0.8014, 0.2483], ["Nb", 0.8177, 0.7268, 0.2791], ["O", 0.1646, 0.7365, 0.347], ["O", 0.6066, 0.1197, 0.662], ["Nb", 0.6321, 0.9195, 0.6795], ["O", 0.9353, 0.8575, 0.6571], ["Nb", 0.4713, 0.1717, 0.7068], ["O", 0.6652, 0.9643, 0.8294], ["O", 0.3518, 0.5504, 0.4725], ["O", 0.4887, 0.28, 0.7715], ["Al", 0.7532, 0.2232, 0.7199], ["O", 0.7449, 0.0295, 0.4893], ["O", 0.7589, 0.8471, 0.2593], ["O", 0.9145, 0.3416, 0.7505], ["Al", 0.289, 0.976, 0.4381], ["O", 0.8944, 0.4781, 0.3841], ["O", 0.2066, 0.4794, 0.7613], ["O", 0.7992, 0.6234, 0.2199], ["O", 0.7337, 0.5896, 0.3281], ["O", 0.4596, 0.2009, 0.6283], ["Nb", 0.0569, 0.1572, 0.8056], ["O", 0.9693, 0.236, 0.8374], ["Al", 0.4814, 0.1701, 0.3548], ["O", 0.046, 0.8867, 0.8821], ["Nb", 0.4181, 0.4113, 0.8161], ["O", 0.5179, 0.0229, 0.5569], ["Nb", 0.8315, 0.8189, 0.5982], ["O", 0.4123, 0.1535, 0.4194], ["Nb", 0.2827, 0.786, 0.6986], ["O", 0.7907, 0.4163, 0.2724], ["O", 0.2544, 0.2103, 0.5749], ["O", 0.1466, 0.8105, 0.6761], ["O", 0.7417, 0.7211, 0.8108], ["O", 0.2735, 0.3294, 0.2828], ["O", 0.3791, 0.0331, 0.3126], ["O", 0.2949, 0.2922, 0.4664], ["O", 0.5218, 0.3668, 0.8629], ["O", 0.434, 0.8435, 0.6436], ["O", 0.4854, 0.5526, 0.2814], ["O", 0.429, 0.4904, 0.582], ["O", 0.9531, 0.736, 0.3989], ["O", 0.4875, 0.078, 0.8558], ["Al", 0.4073, 0.8542, 0.5746], ["O", 0.5943, 0.7988, 0.4359], ["O", 0.4389, 0.7355, 0.5456], ["Nb", 0.9799, 0.9088, 0.401], ["O", 0.6879, 0.7571, 0.5302], ["Nb", 0.72, 0.4869, 0.6578], ["Nb", 0.2457, 0.6007, 0.8198], ["Nb", 0.6036, 0.1876, 0.591], ["O", 0.7756, 0.6324, 0.7132], ["O", 0.4841, 0.8717, 0.7398], ["O", 0.9764, 0.0796, 0.5446], ["Al", 0.9278, 0.3597, 0.8197], ["O", 0.0071, 0.8097, 0.2871], ["Nb", 0.1559, 0.1515, 0.5148], ["Al", 0.8307, 0.4268, 0.4517], ["Nb", 0.7319, 0.4093, 0.3359], ["Al", 0.0327, 0.5352, 0.6344], ["O", 0.7248, 0.9061, 0.6182], ["O", 0.0488, 0.2038, 0.7334], ["Nb", 0.5097, 0.8485, 0.3868], ["Nb", 0.4974, 0.3222, 0.4689], ["O", 0.9773, 0.3652, 0.6509], ["O", 0.1763, 0.7909, 0.4588], ["O", 0.3446, 0.5106, 0.8483], ["O", 0.4171, 0.9285, 0.415], ["Nb", 0.5132, 0.9431, 0.8107], ["O", 0.646, 0.7852, 0.712], ["Nb", 0.324, 0.5287, 0.3084], ["O", 0.0787, 0.2836, 0.4911], ["O", 0.6658, 0.3846, 0.4348], ["O", 0.971, 0.8, 0.5536], ["O", 0.6078, 0.1463, 0.7666], ["O", 0.5335, 0.4403, 0.6651], ["O", 0.784, 0.1943, 0.5786], ["O", 0.851, 0.8825, 0.3511], ["Nb", 0.5845, 0.2511, 0.8296], ["H", 0.5539, 0.2979, 0.2202], ["H", 0.7971, 0.5369, 0.2264], ["H", 0.2291, 0.7096, 0.2534], ["H", 0.2914, 0.8401, 0.2165], ["H", 0.2065, 0.1852, 0.8963], ["H", 0.0511, 0.8362, 0.9116], ["H", 0.0925, 0.0271, 0.8874], ["H", 0.9657, 0.5952, 0.8645]]}, "definitions": "The barrier for holes is the channel's valence edge less the insulator's, and that for electrons is the insulator's conduction edge less the channel's. By our own rule, the glass's valence edge passes over one filled level for every 20 anions, which in oxides usually puts it 0.2 to 0.7 eV under the highest, and with nitrogen can put it further. Its conduction edge passes over up to as many empty levels that are spread over fewer than ten atoms.", "run_times": ["r²SCAN and HSE06 on the channel in our DFT code, 2 runs (3 to 12 atoms): 24 to 45 s each on 16 vCPUs (AMD EPYC, Intel Xeon).", "melt, quench and vibrations of the glass with PET-MAD, 6 runs (96 atoms): 1,932 to 2,363 s each on 4 vCPUs (AMD EPYC).", "r²SCAN relaxation of the glass in our DFT code, 6 runs (96 atoms): 235 to 810 s each on 16 vCPUs (AMD EPYC, Intel Xeon).", "levels of the glass in our DFT code, once with HSE06 and twice with dielectric-dependent PBE0, 6 runs (96 atoms): 204 to 432 s each on 16 vCPUs (AMD EPYC, Intel Xeon).", "melt and quench of the film with PET-MAD, 16 runs (140 atoms): 1,590 to 2,674 s each on 4 vCPUs (AMD EPYC).", "relaxation of the sheet on the film with PET-MAD and D3, 16 runs (176 atoms): 447 to 1,049 s each on 4 vCPUs (AMD EPYC).", "r²SCAN+rVV10 relaxation of the stack in our DFT code, 16 runs (176 atoms): 77 to 198 s each on 16 vCPUs (AMD EPYC, Intel Xeon)."]}